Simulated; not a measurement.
{"formula": "CePd2Al8", "space_group": "C2/m", "property": "electric field gradients and quadrupole couplings", "method": {"name": "r²SCAN", "program": "our DFT code", "known_error": "In our tests on 74 crystals, none a known magnet or with a U, 83 quadrupole couplings lay typically 10% from the measured ones, but small ones can be far off, and in four salts with nearly degenerate d orbitals Fe's Mössbauer splittings were mostly 1.6 to 3 times too large."}, "notes": ["The gradients are for atoms at rest. Vzz is the tensor's principal value of largest size. A coupling is the size of eQVzz/h, for the isotope's tabulated quadrupole moment Q (Stone, IAEA, INDC(NDS)-0833, 2021). A site's number counts its element's sites in the structure's order.", "Spin–orbit coupling is left out, which can move the gradients at and beside Ce. In our tests it moved some heavy elements' by next to nothing, and Bi's in Bi₂Se₃ by over half.", "The gradient at Pd is what is left of large parts that cancel. In our repeats of gradients over 0.3 × 10²¹ V/m² that passed our other checks, our DFT code's and VASP's sizes differed by over a quarter at 3 of 36 sites of Pd and 12 of 55 of Pt.", "The gradients are those of the magnetic state, whose order, uneven filling of the orbitals or slight distortion can give a site a gradient or an asymmetry that the structure's symmetry forbids. Where it makes a site's atoms differ, the largest is given. An NQR line leaves out the hyperfine field of that order, which would split it.", "The remaining notes are on the crystal's structure and ground state.", "r²SCAN leaves the 4f electron of trivalent Ce at the Fermi level, which can make an insulator a metal. A partly filled 4f shell has several states in r²SCAN, and a calculation can end in one that is up to 0.1 eV per atom above the lowest.", "r²SCAN can give a metal moments that are too large, or that the real one lacks, and can choose the wrong order."], "caution": "Some of these results are doubtful; see the notes after them.", "values": {"sites": {"Ce": {"Vzz_1e21_V_per_m2": null}, "Pd": {"Vzz_1e21_V_per_m2": 1.55, "asymmetry": 0.68, "isotope": "105Pd", "quadrupole_coupling_size_MHz": 24.8, "highest_NQR_line_MHz": 6.92}, "Al1": {"Vzz_1e21_V_per_m2": 1.26, "asymmetry": 0.19, "Vzz_axis": "along b", "isotope": "27Al", "quadrupole_coupling_size_MHz": 4.45, "highest_NQR_line_MHz": 1.33}, "Al2": {"Vzz_1e21_V_per_m2": 2.71, "asymmetry": 0.29, "Vzz_axis": "at 79° to its shortest bond (to Pd)", "isotope": "27Al", "quadrupole_coupling_size_MHz": 9.62, "highest_NQR_line_MHz": 2.84}, "Al3": {"Vzz_1e21_V_per_m2": 0.77, "asymmetry": 0.35, "Vzz_axis": "towards a neighbouring Al", "isotope": "27Al", "quadrupole_coupling_size_MHz": 2.74, "highest_NQR_line_MHz": 0.803}, "Al4": {"Vzz_1e21_V_per_m2": -1.13, "asymmetry": 0.27, "Vzz_axis": "at 37° to its shortest bond (to Pd)", "isotope": "27Al", "quadrupole_coupling_size_MHz": 4.02, "highest_NQR_line_MHz": 1.19}}}, "structure": {"cell": {"a": 11.534, "b": 4.413, "c": 9.133, "beta": 123.21}, "sites": [["Ce", "2a", 0, 0, 0], ["Pd", "4i", 0.1916, 0, 0.7675], ["Al", "4i", 0.0693, 0, 0.4157], ["Al", "4i", 0.2934, 0, 0.3683], ["Al", "4i", 0.3407, 0, 0.1029], ["Al", "4i", 0.3768, 0, 0.7039]], "relaxed_in": "r²SCAN", "starting_structure": "a calculated one from the Open Quantum Materials Database"}, "ground_state": {"method": "r²SCAN", "program": "our DFT code", "energy_above_hull_meV_per_atom": 0, "magnetic_order": "antiferromagnetic", "kind_of_order_is_decided_in_this_method": false}, "notes_on_the_results": {"notes": ["In 10²¹ V/m², Vzz comes out as +5.36 (asymmetry 0.24) at Ce. That isn't given as a value, since the f shell may be partly filled, and this calculation can't be relied on for which of its orbitals are filled.", "By Löwdin's projections, Al1's p orbital along the axis of Vzz holds 0.65 electrons, and the two across it 0.74 each on average; Al2's p orbital along the axis of Vzz holds 0.61 electrons, and the two across it 0.78 each on average; Al4's p orbital along the axis of Vzz holds 0.78 electrons, and the two across it 0.71 each on average. These counts move charge from anions to cations, so they compare only between sites with like neighbours, and to about 0.03 electron. In our tests an imbalance of under 0.2 electron followed the gradient poorly.", "At Pd, a coarser mesh of k-points may change the gradient by up to a quarter, or by 0.04 × 10²¹ V/m² where it is small.", "The remaining notes are on the crystal's structure and ground state.", "The magnetic order is undecided, since the lowest states are too close to rank with confidence."]}, "run_times": {"this_property": ["Our DFT code, r²SCAN single point with electric field gradients, 2 runs (22 atoms, spin-polarised): 1.9 min (288 k-points) and 2.3 min (540 k-points) on 16 vCPUs (AMD EPYC).", "Our DFT code, r²SCAN single point (22 atoms, 288 k-points, spin-polarised): 1.9 min on 16 vCPUs (AMD EPYC).", "Together these used 96 vCPU-minutes."]}}